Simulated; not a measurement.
{"series": "Responses to fields and strains: AlN with 4 X on cation sites and 4 Zr on cation sites, in a cell of 48 formula units, as a film at +1% strain", "what_changes": "the element X", "about": "These values are gathered from the members' own records, and the series may have further members that aren't given here. A pair of members is compared in the methods that have both. The methods disagree on it if two put it in opposite orders, each by more than any stated margin, and it's otherwise too close to tell if one is within that margin. Signs are counted likewise. A percentage is null where the mean size is within the margin. Agreement between methods doesn't show that they're right.", "quantities": [{"quantity": "the wurtzite phase's static permittivity along c", "methods_and_checks": ["DFT, for one domain at 0 K, from structures that the learned potential PET-MAD proposed. Each functional has its own relaxations. Against measurements, the static permittivity of stress-free cells in r²SCAN+rVV10 had errors of −35 to +15% (9 values) in AlN and its alloys."], "members": [{"member": "Mg", "r²SCAN+rVV10": 11.5, "r²SCAN": 11.52, "PBEsol": 12.41, "LDA": 12.11}, {"member": "Ca", "r²SCAN+rVV10": 11.61, "r²SCAN": 11.64, "PBEsol": 12.5, "LDA": 12.23}, {"member": "Zn", "r²SCAN+rVV10": 12.0, "r²SCAN": 12.06, "PBEsol": 12.96, "LDA": 12.6}], "agreement": {"margin": 0.05, "all methods": {"on_each_member's_sign": {"agree": 3, "disagree": 0}, "on_each_pair's_order": {"agree": 3, "disagree": 0}}, "r²SCAN against r²SCAN+rVV10": {"on_each_member's_sign": {"agree": 3, "disagree": 0}, "on_each_pair's_order": {"agree": 3, "disagree": 0}, "mean_difference": 0.0367, "mean_absolute_difference_as_percent_of_the_mean_size": 0.3, "mean_absolute_difference_in_changes_between_members_as_percent_of_their_mean_size": 8.0}, "PBEsol against r²SCAN+rVV10": {"on_each_member's_sign": {"agree": 3, "disagree": 0}, "on_each_pair's_order": {"agree": 3, "disagree": 0}, "mean_difference": 0.92, "mean_absolute_difference_as_percent_of_the_mean_size": 7.9, "mean_absolute_difference_in_changes_between_members_as_percent_of_their_mean_size": 14.0}, "LDA against r²SCAN+rVV10": {"on_each_member's_sign": {"agree": 3, "disagree": 0}, "on_each_pair's_order": {"agree": 3, "disagree": 0}, "mean_difference": 0.61, "mean_absolute_difference_as_percent_of_the_mean_size": 5.2, "mean_absolute_difference_in_changes_between_members_as_percent_of_their_mean_size": 4.0}}}, {"quantity": "the wurtzite phase's e33, in C/m²", "methods_and_checks": ["DFT, for one domain at 0 K, from structures that the learned potential PET-MAD proposed. Each functional has its own relaxations. Against measurements, the constants e of stress-free cells in r²SCAN+rVV10 had errors of −13 to +24% (14 values) in AlN and its alloys."], "members": [{"member": "Mg", "r²SCAN+rVV10": 2.16, "r²SCAN": 2.1, "PBEsol": 2.28, "LDA": 2.38}, {"member": "Ca", "r²SCAN+rVV10": 1.97, "r²SCAN": 1.92, "PBEsol": 2.11, "LDA": 2.21}, {"member": "Zn", "r²SCAN+rVV10": 1.98, "r²SCAN": 1.91, "PBEsol": 2.1, "LDA": 2.19}], "agreement": {"margin": 0.015, "all methods": {"on_each_member's_sign": {"agree": 3, "disagree": 0}, "on_each_pair's_order": {"agree": 2, "disagree": 0, "too_close_to_tell": 1}}, "r²SCAN against r²SCAN+rVV10": {"on_each_member's_sign": {"agree": 3, "disagree": 0}, "on_each_pair's_order": {"agree": 2, "disagree": 0, "too_close_to_tell": 1}, "mean_difference": -0.06, "mean_absolute_difference_as_percent_of_the_mean_size": 2.9, "mean_absolute_difference_in_changes_between_members_as_percent_of_their_mean_size": 10.5}, "PBEsol against r²SCAN+rVV10": {"on_each_member's_sign": {"agree": 3, "disagree": 0}, "on_each_pair's_order": {"agree": 2, "disagree": 0, "too_close_to_tell": 1}, "mean_difference": 0.127, "mean_absolute_difference_as_percent_of_the_mean_size": 6.2, "mean_absolute_difference_in_changes_between_members_as_percent_of_their_mean_size": 10.5}, "LDA against r²SCAN+rVV10": {"on_each_member's_sign": {"agree": 3, "disagree": 0}, "on_each_pair's_order": {"agree": 2, "disagree": 0, "too_close_to_tell": 1}, "mean_difference": 0.223, "mean_absolute_difference_as_percent_of_the_mean_size": 11.0, "mean_absolute_difference_in_changes_between_members_as_percent_of_their_mean_size": 15.8}}}, {"quantity": "the wurtzite phase's d33 with its plane clamped, in pm/V", "methods_and_checks": ["DFT, for one domain at 0 K, from structures that the learned potential PET-MAD proposed. Each functional has its own relaxations. Against measurements, the constants d of stress-free cells in r²SCAN+rVV10 had errors of −22 to +28% (9 values) in AlN and its alloys."], "members": [{"member": "Mg", "r²SCAN+rVV10": 7.84, "r²SCAN": 7.58, "PBEsol": 9.16, "LDA": 9.17}, {"member": "Ca", "r²SCAN+rVV10": 7.43, "r²SCAN": 7.19, "PBEsol": 8.78, "LDA": 8.85}, {"member": "Zn", "r²SCAN+rVV10": 6.69, "r²SCAN": 6.45, "PBEsol": 7.8, "LDA": 7.76}], "agreement": {"margin": 0.05, "all methods": {"on_each_member's_sign": {"agree": 3, "disagree": 0}, "on_each_pair's_order": {"agree": 3, "disagree": 0}}, "r²SCAN against r²SCAN+rVV10": {"on_each_member's_sign": {"agree": 3, "disagree": 0}, "on_each_pair's_order": {"agree": 3, "disagree": 0}, "mean_difference": -0.247, "mean_absolute_difference_as_percent_of_the_mean_size": 3.4, "mean_absolute_difference_in_changes_between_members_as_percent_of_their_mean_size": 1.7}, "PBEsol against r²SCAN+rVV10": {"on_each_member's_sign": {"agree": 3, "disagree": 0}, "on_each_pair's_order": {"agree": 3, "disagree": 0}, "mean_difference": 1.26, "mean_absolute_difference_as_percent_of_the_mean_size": 17.2, "mean_absolute_difference_in_changes_between_members_as_percent_of_their_mean_size": 20.9}, "LDA against r²SCAN+rVV10": {"on_each_member's_sign": {"agree": 3, "disagree": 0}, "on_each_pair's_order": {"agree": 3, "disagree": 0}, "mean_difference": 1.27, "mean_absolute_difference_as_percent_of_the_mean_size": 17.4, "mean_absolute_difference_in_changes_between_members_as_percent_of_their_mean_size": 30.4}}}, {"quantity": "the wurtzite phase's thickness coupling kt², in %", "methods_and_checks": ["DFT, for one domain at 0 K, from structures that the learned potential PET-MAD proposed. Each functional has its own relaxations. Against measurements, the coupling of stress-free cells in r²SCAN+rVV10 had errors of −4 to +94% (7 values) in AlN and its alloys."], "members": [{"member": "Mg", "r²SCAN+rVV10": 14.3, "r²SCAN": 13.5, "PBEsol": 16.0, "LDA": 16.9}, {"member": "Ca", "r²SCAN+rVV10": 12.5, "r²SCAN": 11.8, "PBEsol": 14.3, "LDA": 15.3}, {"member": "Zn", "r²SCAN+rVV10": 11.1, "r²SCAN": 10.4, "PBEsol": 12.5, "LDA": 13.2}], "agreement": {"margin": 0.15, "all methods": {"on_each_member's_sign": {"agree": 3, "disagree": 0}, "on_each_pair's_order": {"agree": 3, "disagree": 0}}, "r²SCAN against r²SCAN+rVV10": {"on_each_member's_sign": {"agree": 3, "disagree": 0}, "on_each_pair's_order": {"agree": 3, "disagree": 0}, "mean_difference": -0.733, "mean_absolute_difference_as_percent_of_the_mean_size": 5.8, "mean_absolute_difference_in_changes_between_members_as_percent_of_their_mean_size": 3.1}, "PBEsol against r²SCAN+rVV10": {"on_each_member's_sign": {"agree": 3, "disagree": 0}, "on_each_pair's_order": {"agree": 3, "disagree": 0}, "mean_difference": 1.63, "mean_absolute_difference_as_percent_of_the_mean_size": 12.9, "mean_absolute_difference_in_changes_between_members_as_percent_of_their_mean_size": 12.5}, "LDA against r²SCAN+rVV10": {"on_each_member's_sign": {"agree": 3, "disagree": 0}, "on_each_pair's_order": {"agree": 3, "disagree": 0}, "mean_difference": 2.5, "mean_absolute_difference_as_percent_of_the_mean_size": 19.8, "mean_absolute_difference_in_changes_between_members_as_percent_of_their_mean_size": 21.9}}}, {"quantity": "the wurtzite phase's C33, in GPa", "methods_and_checks": ["DFT, for one domain at 0 K, from structures that the learned potential PET-MAD proposed. Each functional has its own relaxations. Against measurements, the stiffness of stress-free cells in r²SCAN+rVV10 had errors of −16 to +14% (19 values) in AlN and its alloys."], "members": [{"member": "Mg", "r²SCAN+rVV10": 276.0, "r²SCAN": 277.0, "PBEsol": 249.0, "LDA": 259.0}, {"member": "Ca", "r²SCAN+rVV10": 266.0, "r²SCAN": 266.0, "PBEsol": 240.0, "LDA": 249.0}, {"member": "Zn", "r²SCAN+rVV10": 296.0, "r²SCAN": 296.0, "PBEsol": 270.0, "LDA": 282.0}], "agreement": {"margin": 1.5, "all methods": {"on_each_member's_sign": {"agree": 3, "disagree": 0}, "on_each_pair's_order": {"agree": 3, "disagree": 0}}, "r²SCAN against r²SCAN+rVV10": {"on_each_member's_sign": {"agree": 3, "disagree": 0}, "on_each_pair's_order": {"agree": 3, "disagree": 0}, "mean_difference": 0.333, "mean_absolute_difference_as_percent_of_the_mean_size": 0.1, "mean_absolute_difference_in_changes_between_members_as_percent_of_their_mean_size": 3.3}, "PBEsol against r²SCAN+rVV10": {"on_each_member's_sign": {"agree": 3, "disagree": 0}, "on_each_pair's_order": {"agree": 3, "disagree": 0}, "mean_difference": -26.3, "mean_absolute_difference_as_percent_of_the_mean_size": 9.4, "mean_absolute_difference_in_changes_between_members_as_percent_of_their_mean_size": 3.3}, "LDA against r²SCAN+rVV10": {"on_each_member's_sign": {"agree": 3, "disagree": 0}, "on_each_pair's_order": {"agree": 3, "disagree": 0}, "mean_difference": -16.0, "mean_absolute_difference_as_percent_of_the_mean_size": 5.7, "mean_absolute_difference_in_changes_between_members_as_percent_of_their_mean_size": 10.0}}}]}